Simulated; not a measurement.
{"formula": "RbAg2PS4", "space_group": "I-42m", "property": "band gap", "method": {"name": "HSE06, without phonons or spin–orbit coupling, but for the values that name the coupling", "program": "dft", "known_error": "In our tests on 80 compounds of Cu or Ag, HSE06 missed the measured gap by 0.35 eV on average, and was usually too narrow."}, "notes": ["Coordinates of k are in the reciprocal axes of the conventional cell."], "caution": "The crystal's structure or ground state is in some doubt; see the notes after the results.", "structure": {"cell": {"a": 6.655, "c": 8.224}, "sites": [["Rb", "2a", 0, 0, 0], ["Ag", "4d", 0, 0.5, 0.25], ["P", "2b", 0, 0, 0.5], ["S", "8i", 0.1805, 0.1805, 0.3597]], "relaxed_in": "r²SCAN+rVV10", "starting_structure": "a calculated one from the Alexandria database"}, "values": {"band_gap_eV": 2.27, "gap_type": "indirect", "valence_top_at": "zone-boundary point k = (0, 0, 1)", "conduction_bottom_at": "Γ", "least_direct_gap_eV": 2.76, "least_direct_gap_at": "zone-boundary point k = (0, 0, 1)", "band_gap_with_spin_orbit_eV": 2.27}, "ground_state": {"method": "r²SCAN+rVV10", "program": "dft", "energy_above_hull_meV_per_atom": 0, "band_gap_eV": 1.55, "magnetic_order": "none"}, "notes_on_the_results": {"notes": ["Spin–orbit coupling doesn't change the gap in r²SCAN on this structure, and so is taken not to change HSE06's.", "The remaining notes are on the crystal's structure and ground state.", "The crystal's relaxation moved far from the starting structure.", "The crystal's relaxation began in space group I222 with 8 atoms in the primitive cell, and ended within 0.03 Å of the higher symmetry of space group I-42m."]}, "run_times": {"this_property": ["HSE06 single point (8 atoms, 4×4×4 k-mesh): 11 s on 16 vCPUs (AMD EPYC).", "r²SCAN single point, 2 runs (8 atoms): 11 s (4×4×4 k-mesh) and 15 s (192 k-points) on 4 vCPUs (AMD EPYC).", "r²SCAN single point with band energies, 2 runs (8 atoms, 4×4×4 k-mesh): 11 s (bands at 8 k-points) and 21 s (bands at 76 k-points) on 4 vCPUs (AMD EPYC).", "r²SCAN+SOC single point with band energies (8 atoms, 4×4×4 k-mesh, with a search for the band edges over many further k-points): 15 s on 16 vCPUs (AMD EPYC).", "Together these used 11 vCPU-minutes.", "Of these, the runs added for a study of the band edges with spin–orbit coupling (methods run: r²SCAN, r²SCAN+SOC) used 7.9 vCPU-minutes.", "A calculation may also rest on runs that weren't added for it."]}}